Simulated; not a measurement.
{"material": "Mo₀.₂₅W₀.₇₅Te₂ on In₂Se₃-oct", "family": "stacked monolayers of unlike semiconductors", "design": {"first": "In2Se3-oct", "second": "Mo0.25W0.75Te2"}, "what": "The band offsets of one monolayer on another. The barrier for an electron is the second sheet's conduction edge less the first's, and for a hole the first's valence edge less the second's. Where a sheet's two faces are of different elements, the one named last faces the other sheet. A polar sheet's free structure may be given either way up. No sheet's stability was tested. Structures are Cartesian, in Å.", "method": "Each free sheet is relaxed in r²SCAN+rVV10 within its structure type, after a rough relaxation in PBEsol. Its band edges against the vacuum are HSE06's, with r²SCAN's shift by spin–orbit coupling. A slightly strained common cell, relaxed in r²SCAN+rVV10, adds the dipole that joining makes. It stands for a twisted or incommensurate stack, on which the spacing and binding depend. The sheets' mixing of states and screening of each other are left out, as are excitons, and an alloy is one ordered cell. All is in VASP, without spin polarisation.", "check_against_measurements": {"summary": "No barrier for electrons was scored against a measurement in this family. Five between dichalcogenides of Mo, W or Pt were missed by 0.07 eV on average (Baranowski 2017, Li 2021, Catanzaro 2023, Zhao 2024, Zhang 2025). The one that was found for another sheet, from MoS₂ into BN, is converted from two measurements for holes that disagree (Xing 2020, Huberich 2026), and the calculation is 1.3 eV under their mean. The barrier for holes failed its check, mostly through doubtful measurements that it missed by up to 2.8 eV, as from WSe₂ into SnS₂ (Zribi 2019). It was 0.4 to 0.5 eV too small into BN from three dichalcogenides (Ulstrup 2019, Sushko 2020, Magorrian 2022), and 0.4 too large from MoSe₂ into PbI₂ (Xiao 2020). From WS₂ into GaS it is 0.97 eV, against 0.58 for stoichiometric GaS and 0.92 for a sulphur-poor film (Lu 2021). The least change below is a guess from those misses. No binding energy was checked.", "properties": {"barrier for electrons": {"bar": "unchecked", "least_change_taken_as_resolved": "0.6 eV"}}, "failed": {"barrier for holes": "an error in a change of 1.12 eV, against a bar of 0.35 and 1.07 for predicting no change, mostly through three doubtful measurements among nine"}}, "warnings": ["The telluride alloy is in its prismatic form. Grown crystals with over about 8% of W are distorted semimetals instead (Rhodes et al., arXiv:1610.02480)."], "caution": "Some of these results are doubtful; see the notes after them.", "first": {"name": "In2Se3-oct", "formula": "In2Se3", "structure_type": "the polar α form, whose octahedral In is nearer the other sheet for oct, and whose tetrahedral In for tet", "edges_against_the_facing_vacuum_eV": {"r2SCAN": {"valence": -6.705, "conduction": -5.499}, "HSE06": {"valence": -6.989, "conduction": -5.432}, "HSE06_with_spin_orbit_shift": {"valence": -6.934, "conduction": -5.43}}, "edges_in_this_cell's_zone": ["Γ", "Γ"], "gap_eV": 1.504, "least_direct_gap_eV": 1.504, "vacuum_rise_from_far_to_facing_side_eV": 1.433, "before_relaxing": {"symbols": ["Se", "In", "Se", "In", "Se"], "cell": [[4.0348, 0.0, 0.0], [-2.0174, 3.494239, 0.0], [0.0, 0.0, 20.217328]], "positions": [[0.0, 0.0, 7.0], [0.0, 2.329493, 8.199109], [0.0, 2.329493, 10.819109], [2.0174, 1.164746, 12.018218], [0.0, 0.0, 13.217328]]}, "relaxed": {"symbols": ["Se", "In", "Se", "In", "Se"], "cell": [[4.032916, 0.0, 0.0], [-2.016458, 3.492607, 0.0], [0.0, 0.0, 20.744168]], "positions": [[0.0, 0.0, 7.0], [-0.0, 2.328405, 8.237844], [-0.0, 2.328405, 10.748834], [2.016458, 1.164202, 12.42927], [0.0, 0.0, 13.744168]]}}, "second": {"name": "Mo0.25W0.75Te2", "formula": "MoW3Te8", "structure_type": "trigonal prisms, with the metals ordered in a 2×2 cell", "edges_against_the_facing_vacuum_eV": {"r2SCAN": {"valence": -4.885, "conduction": -3.723}, "HSE06": {"valence": -5.062, "conduction": -3.582}, "HSE06_with_spin_orbit_shift": {"valence": -4.825, "conduction": -3.601}}, "edges_in_this_cell's_zone": ["K", "K"], "gap_eV": 1.223, "least_direct_gap_eV": 1.223, "vacuum_rise_from_far_to_facing_side_eV": -0.0, "before_relaxing": {"symbols": ["Te", "Mo", "Te", "Te", "W", "Te", "Te", "W", "Te", "Te", "W", "Te"], "cell": [[7.1788, 0.0, 0.0], [-3.5894, 6.217023, 0.0], [0.0, 0.0, 17.58497]], "positions": [[0.0, 2.072341, 7.0], [0.0, 0.0, 8.792485], [0.0, 2.072341, 10.58497], [-1.7947, 5.180853, 7.0], [-1.7947, 3.108512, 8.792485], [-1.7947, 5.180853, 10.58497], [3.5894, 2.072341, 7.0], [3.5894, 0.0, 8.792485], [3.5894, 2.072341, 10.58497], [1.7947, 5.180853, 7.0], [1.7947, 3.108512, 8.792485], [1.7947, 5.180853, 10.58497]]}, "relaxed": {"symbols": ["Te", "Mo", "Te", "Te", "W", "Te", "Te", "W", "Te", "Te", "W", "Te"], "cell": [[7.085691, 0.0, 0.0], [-3.542846, 6.136389, 0.0], [0.0, 0.0, 17.596653]], "positions": [[-0.0, 2.044153, 7.0], [-0.0, 0.0, 8.798326], [-0.0, 2.044153, 10.596653], [-1.772557, 5.114312, 7.0], [-1.767593, 3.070406, 8.798326], [-1.772557, 5.114312, 10.596653], [3.542846, 2.045463, 7.002985], [-0.0, 6.131966, 8.798326], [3.542846, 2.045463, 10.593668], [1.772557, 5.114312, 7.0], [1.767593, 3.070406, 8.798326], [1.772557, 5.114312, 10.596653]]}}, "alignment": "type III, with the conduction edge of In₂Se₃-oct 0.27 eV below the valence edge of Mo₀.₂₅W₀.₇₅Te₂", "barriers_from_first_into_second_eV": {"electron": 1.492, "hole": -1.773}, "stack": {"principal_strains": [[-0.0126, -0.0126], [0.0131, 0.0131]], "spacing_A": 3.635, "rigid_binding_meV_per_A2": 15.75, "rise_of_second_sheet_by_the_dipole_eV": -0.336, "before_relaxing": {"symbols": ["Se", "In", "Se", "In", "Se", "Se", "In", "Se", "In", "Se", "Se", "In", "Se", "In", "Se", "Se", "In", "Se", "In", "Se", "Se", "In", "Se", "In", "Se", "Se", "In", "Se", "In", "Se", "Se", "In", "Se", "In", "Se", "Se", "In", "Se", "In", "Se", "Se", "In", "Se", "In", "Se", "Se", "In", "Se", "In", "Se", "Se", "In", "Se", "In", "Se", "Se", "In", "Se", "In", "Se", "Se", "In", "Se", "In", "Se", "Te", "Mo", "Te", "Te", "W", "Te", "Te", "W", "Te", "Te", "W", "Te", "Te", "Mo", "Te", "Te", "W", "Te", "Te", "W", "Te", "Te", "W", "Te", "Te", "Mo", "Te", "Te", "W", "Te", "Te", "W", "Te", "Te", "W", "Te", "Te", "Mo", "Te", "Te", "W", "Te", "Te", "W", "Te", "Te", "W", "Te"], "cell": [[14.357322, 0.0, 0.0], [-7.17866, 12.433805, 0.0], [0.0, 0.0, 27.769821]], "positions": [[-3.313227, 11.477359, 7.0], [-1.656613, 9.883281, 8.237844], [-1.656613, 9.883281, 10.748834], [-3.865432, 9.24565, 12.42927], [-3.313227, 11.477359, 13.744168], [0.552206, 10.520912, 7.0], [2.20882, 8.926834, 8.237844], [2.20882, 8.926834, 10.748834], [0.0, 8.289204, 12.42927], [0.552206, 10.520912, 13.744168], [4.417638, 9.564466, 7.0], [6.074253, 7.970388, 8.237844], [6.074253, 7.970388, 10.748834], [3.865433, 7.332757, 12.42927], [4.417638, 9.564466, 13.744168], [8.283071, 8.608019, 7.0], [9.939686, 7.013941, 8.237844], [9.939686, 7.013941, 10.748834], [7.730866, 6.376311, 12.42927], [8.283071, 8.608019, 13.744168], [-2.208818, 7.651572, 7.0], [-0.552204, 6.057495, 8.237844], [-0.552204, 6.057495, 10.748834], [-2.761023, 5.419864, 12.42927], [-2.208818, 7.651572, 13.744168], [1.656615, 6.695126, 7.0], [3.313229, 5.101048, 8.237844], [3.313229, 5.101048, 10.748834], [1.10441, 4.463418, 12.42927], [1.656615, 6.695126, 13.744168], [5.522048, 5.738679, 7.0], [7.178662, 4.144602, 8.237844], [7.178662, 4.144602, 10.748834], [4.969842, 3.506971, 12.42927], [5.522048, 5.738679, 13.744168], [9.38748, 4.782233, 7.0], [11.044095, 3.188155, 8.237844], [11.044095, 3.188155, 10.748834], [8.835275, 2.550524, 12.42927], [9.38748, 4.782233, 13.744168], [-1.104409, 3.825786, 7.0], [0.552205, 2.231708, 8.237844], [0.552205, 2.231708, 10.748834], [12.700708, 1.594078, 12.42927], [-1.104409, 3.825786, 13.744168], [2.761024, 2.86934, 7.0], [4.417638, 1.275262, 8.237844], [4.417638, 1.275262, 10.748834], [2.208819, 0.637631, 12.42927], [2.761024, 2.86934, 13.744168], [6.626457, 1.912893, 7.0], [8.283071, 0.318815, 8.237844], [8.283071, 0.318815, 10.748834], [-1.104409, 12.11499, 12.42927], [6.626457, 1.912893, 13.744168], [10.49189, 0.956447, 7.0], [4.969844, 11.796174, 8.237844], [4.969844, 11.796174, 10.748834], [2.761024, 11.158543, 12.42927], [10.49189, 0.956447, 13.744168], [0.0, 0.0, 7.0], [-5.522046, 10.839727, 8.237844], [-5.522046, 10.839727, 10.748834], [6.626457, 10.202097, 12.42927], [0.0, 0.0, 13.744168], [-1.485814, 5.351416, 20.769821], [-3.27933, 6.386903, 18.971495], [-1.485814, 5.351416, 17.173168], [2.105814, 5.351415, 20.769821], [0.310001, 6.382422, 18.971495], [2.105814, 5.351415, 17.173168], [11.077992, 2.2423, 20.766836], [2.100785, 3.280691, 18.971495], [11.077992, 2.2423, 17.176153], [0.31, 2.240974, 20.769821], [-1.480785, 3.280691, 18.971495], [0.31, 2.240974, 17.173168], [5.692847, 5.351416, 20.769821], [3.899331, 6.386903, 18.971495], [5.692847, 5.351416, 17.173168], [9.284476, 5.351415, 20.769821], [7.488662, 6.382422, 18.971495], [9.284476, 5.351415, 17.173168], [3.89933, 2.2423, 20.766836], [9.279446, 3.280691, 18.971495], [3.89933, 2.2423, 17.176153], [7.488661, 2.240974, 20.769821], [5.697876, 3.280691, 18.971495], [7.488661, 2.240974, 17.173168], [-5.075144, 11.568318, 20.769821], [0.31, 0.17, 18.971495], [-5.075144, 11.568318, 17.173168], [-1.483516, 11.568318, 20.769821], [-3.279329, 12.599325, 18.971495], [-1.483516, 11.568318, 17.173168], [7.488662, 8.459203, 20.766836], [-1.488545, 9.497594, 18.971495], [7.488662, 8.459203, 17.176153], [-3.27933, 8.457876, 20.769821], [-5.070115, 9.497594, 18.971495], [-3.27933, 8.457876, 17.173168], [2.103517, 11.568318, 20.769821], [7.488661, 0.17, 18.971495], [2.103517, 11.568318, 17.173168], [5.695145, 11.568318, 20.769821], [3.899332, 12.599325, 18.971495], [5.695145, 11.568318, 17.173168], [0.31, 8.459203, 20.766836], [5.690116, 9.497594, 18.971495], [0.31, 8.459203, 17.176153], [3.899331, 8.457876, 20.769821], [2.108546, 9.497594, 18.971495], [3.899331, 8.457876, 17.173168]]}, "relaxed": {"symbols": ["Se", "In", "Se", "In", "Se", "Se", "In", "Se", "In", "Se", "Se", "In", "Se", "In", "Se", "Se", "In", "Se", "In", "Se", "Se", "In", "Se", "In", "Se", "Se", "In", "Se", "In", "Se", "Se", "In", "Se", "In", "Se", "Se", "In", "Se", "In", "Se", "Se", "In", "Se", "In", "Se", "Se", "In", "Se", "In", "Se", "Se", "In", "Se", "In", "Se", "Se", "In", "Se", "In", "Se", "Se", "In", "Se", "In", "Se", "Te", "Mo", "Te", "Te", "W", "Te", "Te", "W", "Te", "Te", "W", "Te", "Te", "Mo", "Te", "Te", "W", "Te", "Te", "W", "Te", "Te", "W", "Te", "Te", "Mo", "Te", "Te", "W", "Te", "Te", "W", "Te", "Te", "W", "Te", "Te", "Mo", "Te", "Te", "W", "Te", "Te", "W", "Te", "Te", "W", "Te"], "cell": [[14.357322, 0.0, 0.0], [-7.17866, 12.433805, 0.0], [0.0, 0.0, 28.023895]], "positions": [[-3.312776, 11.476368, 7.002754], [-1.655877, 9.884003, 8.270339], [-1.656428, 9.881308, 10.783127], [-3.858649, 9.246273, 12.47145], [-3.311315, 11.480093, 13.822236], [0.552751, 10.518649, 7.004553], [2.210694, 8.92539, 8.270197], [2.207841, 8.929774, 10.782364], [0.000679, 8.29062, 12.476234], [0.551006, 10.519768, 13.82435], [4.417396, 9.566162, 7.002669], [6.073928, 7.971078, 8.267728], [6.073383, 7.973381, 10.777548], [3.859931, 7.340205, 12.470337], [4.426046, 9.572401, 13.814641], [8.284479, 8.60792, 7.002966], [9.940906, 7.012848, 8.269063], [9.941487, 7.01447, 10.77933], [7.732878, 6.37681, 12.459794], [8.297776, 8.608949, 13.803786], [-2.205926, 7.653048, 7.003357], [-0.553045, 6.056547, 8.270275], [-0.548642, 6.057389, 10.781819], [-2.753888, 5.417896, 12.472114], [-2.202961, 7.646192, 13.818582], [1.65446, 6.696824, 7.00297], [3.312428, 5.101808, 8.269134], [3.312265, 5.100706, 10.779749], [1.103258, 4.465141, 12.475367], [1.653151, 6.703275, 13.820243], [5.522683, 5.738824, 7.001459], [7.177881, 4.145147, 8.267595], [7.178085, 4.143832, 10.775285], [4.964504, 3.504713, 12.463896], [5.520918, 5.747765, 13.797247], [9.386653, 4.781099, 7.001455], [11.045326, 3.188898, 8.268288], [11.046791, 3.187925, 10.778735], [8.834082, 2.543663, 12.465246], [9.386253, 4.769423, 13.800053], [-1.103403, 3.8259, 7.001429], [0.552457, 2.230953, 8.269131], [0.552841, 2.233255, 10.780231], [12.703177, 1.58997, 12.474976], [-1.107675, 3.818262, 13.823152], [2.760763, 2.870098, 7.002366], [4.416865, 1.274926, 8.268016], [4.41578, 1.272053, 10.779474], [2.205558, 0.637948, 12.47474], [2.752342, 2.878559, 13.817915], [6.625638, 1.91343, 7.00207], [8.282504, 0.318933, 8.269531], [8.282992, 0.318701, 10.781895], [-1.106365, 12.109254, 12.475681], [6.614456, 1.912401, 13.807951], [10.490961, 0.956029, 7.002954], [4.971242, 11.798219, 8.269317], [4.967954, 11.797335, 10.780419], [2.758662, 11.159913, 12.475053], [10.488935, 0.947314, 13.819367], [0.000288, 0.000225, 7.0], [-5.523176, 10.840437, 8.268949], [-5.520904, 10.838871, 10.780007], [6.629595, 10.209842, 12.470487], [0.006678, 0.001857, 13.830421], [-1.481641, 5.351992, 21.010664], [-3.276096, 6.39401, 19.235974], [-1.486823, 5.358462, 17.443633], [2.101723, 5.346465, 21.01156], [0.311013, 6.380152, 19.225636], [2.109865, 5.341669, 17.447379], [11.084482, 2.242434, 21.006594], [2.101416, 3.27489, 19.228099], [11.081648, 2.252931, 17.451125], [0.309844, 2.239813, 21.007627], [-1.475365, 3.285282, 19.225803], [0.312121, 2.241305, 17.436266], [5.689713, 5.347477, 21.023895], [3.896425, 6.381733, 19.238733], [5.696908, 5.343026, 17.473104], [9.289023, 5.353696, 21.022103], [7.485295, 6.381787, 19.248874], [9.282199, 5.362197, 17.470023], [3.896838, 2.23539, 21.008521], [9.283785, 3.285166, 19.239858], [3.908951, 2.236179, 17.454448], [7.493654, 2.236771, 21.018388], [5.702325, 3.274044, 19.241781], [7.500145, 2.246734, 17.460228], [-5.077514, 11.570184, 21.009398], [0.306985, 0.17042, 19.223894], [-5.080807, 11.566742, 17.440693], [-1.482921, 11.566294, 21.008186], [3.899372, 0.158719, 19.226527], [-1.480239, 11.569953, 17.440907], [7.48449, 8.464931, 21.014675], [-1.490718, 9.499437, 19.224319], [7.4754, 8.45597, 17.468395], [-3.278701, 8.46351, 21.012602], [-5.074889, 9.501218, 19.232402], [-3.288849, 8.464877, 17.448383], [2.105368, 11.566742, 21.008371], [7.492466, 0.168576, 19.22906], [2.107371, 11.569417, 17.44057], [5.693012, 11.571464, 21.00936], [11.077766, 0.167039, 19.225716], [5.688748, 11.56634, 17.441177], [0.308683, 8.458922, 21.001774], [5.679003, 9.499094, 19.234949], [0.308146, 8.457297, 17.443368], [3.892924, 8.458404, 21.014403], [2.10688, 9.497179, 19.224908], [3.895111, 8.447068, 17.45182]]}}, "notes_on_the_results": {"warnings": ["Whatever its alignment is said to be, the junction has next to no gap, by HSE06's or r²SCAN's edges or at the k-points of the strained stack. Electrons can then cross between the sheets, which the stack's coarse k-mesh counts badly, so the dipole, the barriers and the type of alignment are unreliable."]}, "run_times": ["r²SCAN+rVV10 relaxation of a free sheet in VASP, on 8×8 k-points (5 atoms): 721 s on 16 vCPUs (AMD EPYC).", "r²SCAN and HSE06 bands of a free sheet in VASP, on 12×12 k-points (5 atoms): 525 s on 16 vCPUs (Intel Xeon).", "r²SCAN bands of a free sheet with spin–orbit coupling in VASP, on 24×24 k-points (5 atoms): 746 s on 16 vCPUs (AMD EPYC).", "r²SCAN+rVV10 relaxation of a free sheet in VASP, on 5×5 k-points (12 atoms): 1,601 s on 16 vCPUs (AMD EPYC).", "r²SCAN and HSE06 bands of a free sheet in VASP, on 6×6 k-points (12 atoms): 385 s on 60 vCPUs (Intel Xeon).", "r²SCAN bands of a free sheet with spin–orbit coupling in VASP, on 6×6 k-points (12 atoms): 180 s on 60 vCPUs (Intel Xeon).", "r²SCAN+rVV10 search for the stack's spacing in VASP, on 2×2 k-points (113 atoms): 5,919 s on 60 vCPUs (AMD EPYC).", "r²SCAN+rVV10 relaxation of the stack in VASP, on 2×2 k-points (113 atoms): 6,043 s on 60 vCPUs (AMD EPYC).", "r²SCAN+rVV10 energy and dipole of the stack in VASP, on 2×2 k-points (113 atoms): 2,746 s on 60 vCPUs (AMD EPYC).", "r²SCAN+rVV10 energy and dipole of the stack's lower sheet in VASP, on 2×2 k-points (65 atoms): 1,185 s on 60 vCPUs (AMD EPYC).", "r²SCAN+rVV10 energy and dipole of the stack's upper sheet in VASP, on 2×2 k-points (48 atoms): 1,251 s on 60 vCPUs (AMD EPYC)."]}